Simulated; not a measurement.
{"formula": "Th2NiB10", "space_group": "Pbam", "property": "surface energy and work function", "of": {"face": "(1 0 0)", "terminations": ["B, with Ni at 0.20 Å beneath it as cut", "B, with B at 0.16 Å and ThB2 at 0.41 Å beneath it as cut"]}, "method": {"name": "r²SCAN on a slab", "program": "dft", "known_error": "In our r²SCAN tests, work functions were 0.2 eV too low on average and up to 0.7 (37 faces of 16 crystals), and five elements' mean surface energies within 21% of measurement; compounds' are untested."}, "notes": ["The slab has no spin, so any moment that Ni would take up at the face is left out.", "The surface stress is rough: in our test on one face of a metal, it went from 0.8 to 1.9 N/m with the mesh and the thickness.", "The slab's two sides differ, so its energy and stress are their means, and any pair of numbers is in the order of the terminations.", "The slab is bare and stoichiometric. A learned potential (PET-OMat) chose its cut and starting positions, from which r²SCAN relaxed it, with its middle held. A reconstruction may have been missed, and no other thickness was tried.", "The values leave out spin–orbit coupling."], "structure": {"cell": {"a": 5.641, "b": 11.2, "c": 4.178}, "sites": [["Th", "4g", 0.1938, 0.3639, 0], ["Ni", "2b", 0, 0, 0.5], ["B", "4h", 0.0351, 0.1882, 0.5], ["B", "4h", 0.1254, 0.5405, 0.5], ["B", "4h", 0.1534, 0.697, 0.5], ["B", "8i", 0.2005, 0.1135, 0.2001]], "relaxed_in": "r²SCAN", "starting_structure": "a measured one from the Crystallography Open Database", "slab": {"atoms": 52, "thickness_A": 11.3, "surface_cell": {"a": 4.18, "b": 11.2, "gamma": 90.0}}}, "values": {"mean_surface_energy_J_per_m2": 2.52, "work_function_eV": [4.73, 3.95], "mean_tensile_surface_stress_averaged_over_directions_N_per_m": 1.6, "outer_atoms_move_out_from_slab_middle_A": [{"B": -0.24}, {"B": -0.13}]}, "ground_state": {"method": "r²SCAN", "program": "dft", "energy_above_hull_meV_per_atom": 0, "magnetic_order": "none"}, "notes_on_the_results": {"notes": ["The cut breaks 42.7 Th–B (2.90 to 3.01 Å), 10.7 B–B (1.67 to 1.77 Å), 6.4 Ni–B (2.11 to 2.16 Å), 6.4 Th–Th (3.75 to 3.80 Å) and 4.3 Th–Ni (3.11 Å) bonds per nm², for the two new faces together.", "Another cut of this face gives 2.42 J/m², as the mean of its two sides."]}, "run_times": {"this_property": ["The learned potential PET-OMat, first guess at the structure, which DFT may not use (26 atoms): 13 s on 4 vCPUs (AMD EPYC).", "The learned potential PET-OMat, screening and relaxations of candidate slabs, 4 runs: from 56 s (at most 112 atoms, 1 face) to 5.5 min (at most 112 atoms, 12 faces) on 16 vCPUs, summing to 12 min.", "r²SCAN relaxation in a fixed cell, 4 runs (cell with vacuum): from 43 s (26 atoms, 63 k-points, 6 steps) to 4.1 min (104 atoms, 20 k-points, 6 steps) on 16 vCPUs (Intel Xeon), summing to 11 min.", "r²SCAN single point, 8 runs: from 40 s (26 atoms, 130 k-points, cell with vacuum) to 99 s (130 atoms, 30 k-points, cell with vacuum) on 16 vCPUs, summing to 8.0 min.", "Together these used 8.1 vCPU-hours.", "These runs were for 4 cuts of its faces together."]}}